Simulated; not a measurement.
{"formula": "ScSi", "space_group": "Cmcm", "property": "core-level shift in X-ray photoemission", "of": {"line": "Sc 2p", "reference": "scandium, in space group 194"}, "method": {"name": "r²SCAN without spin–orbit coupling, with a core electron lifted to the Fermi level on one atom in a supercell of 48 atoms, and the valence electrons relaxed (ΔSCF). Our own script subtracts the reference crystal's result", "program": "VASP 6.6.1", "known_error": "In our tests on 43 lines of metals it missed the measured shifts by 0.3 eV on average, and Pd's and Pt's in intermetallics were about 0.6 too high."}, "notes": ["A positive shift is a higher binding energy than the reference's. The initial-state part is from the level's depth in the ground state, and the screening part is positive where the hole is screened less well than in the reference. Satellites, vibrations and surfaces are left out.", "The level's depth is from the crystal's own cell, and the screening part from two runs of the supercell with the same settings, with the hole and without. There the hole's atom is a species of its own, and the others may have softer PAW files.", "The reference was calculated at its measured structure."], "structure": {"cell": {"a": 3.992, "b": 9.892, "c": 3.663}, "sites": [["Sc", "4c", 0, 0.139, 0.25], ["Si", "4c", 0, 0.4193, 0.25]], "relaxed_in": "r²SCAN", "starting_structure": "a calculated one from the Materials Project"}, "values": {"binding_energy_from_the_fermi_level_eV": 398.36, "binding_energy_shift_eV": 0.06, "initial_state_part_eV": -0.15, "screening_part_eV": 0.2, "counted_from": "the Fermi level", "reference_counted_from": "the Fermi level"}, "ground_state": {"method": "r²SCAN", "program": "our DFT code", "energy_above_hull_meV_per_atom": 0, "magnetic_order": "none"}, "run_times": {"this_property": ["VASP, r²SCAN ground state with its core levels, 2 runs: 26 s (2 atoms, 5,200 k-points) and 55 s (4 atoms, 2,880 k-points) on 16 vCPUs.", "VASP, r²SCAN ΔSCF core-level binding energy from a ground state and a core-hole run, 2 runs: 9.8 min (48 atoms, 32 k-points) and 11 min (36 atoms, 48 k-points) on 16 vCPUs.", "Together these used 5.9 vCPU-hours.", "Its runs, timed or not, include those on its reference."]}}